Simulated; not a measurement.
{"molecule": "IrCl2Br2", "what": "The cross section and rate for the ionisation of dibromodichloroiridium by electrons, with its polarisability, in the gas", "formula": "Br2Cl2Ir", "about": "Each species is calculated as one molecule in vacuum, in its lowest form found. Molecules are chosen to fill series, and some have never been made.", "series": ["The ions of MCl2Br2, in the gas", "The ions of IrCl2X2, in the gas", "The ions of IrClₙBr2, in the gas", "The ions of IrCl₄₋ₙBrₙ, in the gas", "The ions of IrCl2Brₙ, in the gas"], "method": {"structure": "The lowest form found of the neutral, a doublet, from starts that the learned potential OrbMol-v2 proposed. It was relaxed in ωB97X-D3(BJ), in PySCF.", "cross_section": "The binary-encounter-Bethe (BEB) model of Kim and Rudd (Phys. Rev. A 50, 3954), a formula with no fitted constant, on the binding and kinetic energies of Hartree–Fock orbitals from PySCF 2.15.1. Those are in def2-TZVP. The level with the largest share (62%) of the orbital that ωB97X-D3(BJ)'s ion lacks is moved to ωB97M-V's vertical ionisation energy, as is any that lies above that, and the others keep Hartree–Fock's energies, which are often too deep. The rates depend strongly on those levels, so they're rougher than the peak. It's the total over all the ions that a collision gives, but leaves out excitation followed by autoionisation. Orbitals of like energies are listed together. Atoms beyond Ne have that basis uncontracted, and SBKJC core potentials, after Huo and Kim (Chem. Phys. Lett. 319, 576). Ionisation from those cores is left out.", "on_G₀W₀'s_levels": "The same sum, on ωB97X-D3(BJ)'s orbitals in that basis, with their binding energies from PySCF's G₀W₀ (density-fitted, by analytic continuation), and with no level moved. Each estimates a band of the photoelectron spectrum, without spin–orbit coupling, though beyond about 20 eV a real band often breaks up into satellites. Levels that DFT puts deeper than 40 eV only keep DFT's energies, and are marked so. A level's make-up is Löwdin's, in the free atoms' orbitals. Each spin has levels of its own, which only roughly stand for the ion's multiplets.", "dipole_and_polarisability": "ωB97M-V without its VV10 term, in PySCF, with all electrons in x2c-TZVPPall and diffuse functions. The polarisability is the electronic part alone, from the dipole in small static fields."}, "checks_against_measurements": ["On 1 measured peak cross section of a transition metal's compound, BEB on Hartree–Fock's levels is off by 0.30 Å² (2.0%), but that is too few to judge. BEB on G₀W₀'s levels is off by 9.7%.", "The rates, and the cross sections away from the peak, aren't checked.", "On 23 measured first photoelectron bands of transition metals' compounds (mostly closed shells), G₀W₀ is off by a mean of 0.25 eV (2.6%) and at most 0.7 eV, which passes the limit of 5% that was set beforehand. Their deeper levels aren't checked.", "On 16 measured polarisabilities (of hydrides, halides, three metallocenes and OsO4), ωB97M-V is off by a mean of 0.31 Å³ (3.6%), which passes the limit of 6% that was set beforehand, as do its trends. It had no case like this one, so this counts as unchecked."], "doubts": ["Some of these results are doubtful; see the notes after them."], "vertical_ionisation_energy_eV": {"ωB97M-V": 9.48, "PBE0-D3(BJ)": 9.17, "r²SCAN-D4": 8.9, "B2GP-PLYP-D3(BJ)": 9.0, "CCSD(T)": 9.28}, "Hartree–Fock_orbitals_[binding_eV,kinetic_eV,electrons]": [[11.2, 36.3, 1], [11.3, 33.6, 2, "moved to the ionisation energy"], [11.6, 30.5, 1], [11.6, 34.4, 1], [12.0, 20.5, 3], [12.1, 24.3, 2], [12.4, 26.8, 1], [13.3, 20.9, 1], [13.6, 21.7, 3], [13.9, 22.0, 2], [14.6, 26.6, 2], [14.9, 28.3, 1], [15.2, 24.3, 1], [15.5, 39.2, 1], [15.8, 34.1, 1], [16.9, 32.2, 1], [16.9, 42.1, 2], [17.0, 49.3, 1], [17.6, 47.3, 1], [18.2, 49.4, 1], [28.8, 14.8, 3], [29.5, 15.5, 3], [30.2, 14.9, 2], [69.5, 60.6, 3], [72.0, 60.3, 3], [118.4, 45.9, 2]], "BEB_cross_section_Å²": {"10 eV": 0.0744, "12 eV": 0.447, "15 eV": 2.47, "20 eV": 6.84, "30 eV": 12.6, "50 eV": 17.1, "70 eV": 17.9, "100 eV": 17.3, "200 eV": 13.5, "500 eV": 7.83, "1000 eV": 4.72}, "its_peak": {"eV": 70, "Å²": 17.9}, "BEB_rate_coefficient_for_Maxwellian_electrons_m³_per_s": {"kT = 2 eV": {"value": 3.8e-16, "with_the_methods'_highest_and_lowest_ionisation_energies": [3.8e-16, 4.6e-16]}, "kT = 3 eV": {"value": 3.4e-15, "with_the_methods'_highest_and_lowest_ionisation_energies": [3.4e-15, 3.8e-15]}, "kT = 5 eV": {"value": 2.4e-14, "with_the_methods'_highest_and_lowest_ionisation_energies": [2.4e-14, 2.5e-14]}, "kT = 10 eV": {"value": 1.3e-13, "with_the_methods'_highest_and_lowest_ionisation_energies": [1.3e-13, 1.3e-13]}}, "on_G₀W₀'s_levels": {"G₀W₀_levels_[binding_eV,kinetic_eV,electrons,make-up]": [[9.5, 42.4, 1, "37% Ir 5d, 35% Br 4p"], [9.6, 41.8, 1, "37% Cl 3p, 32% Ir 5d"], [9.8, 38.9, 1, "51% Br 4p, 33% Ir 5d"], [9.8, 42.6, 1, "36% Ir 5d, 36% Cl 3p"], [10.0, 37.8, 1, "58% Br 4p, 31% Ir 5d"], [11.1, 20.4, 2, "85% Br 4p"], [11.1, 22.5, 3, "55% Br 4p, 44% Cl 3p"], [11.4, 24.3, 1, "63% Cl 3p, 35% Br 4p"], [12.2, 21.5, 1, "79% Cl 3p"], [12.5, 21.6, 3, "79% Cl 3p"], [12.8, 22.6, 2, "70% Cl 3p, 28% Br 4p"], [13.6, 31.3, 1, "50% Cl 3p, 38% Ir 5d"], [13.7, 34.8, 1, "49% Ir 5d, 45% Br 4p"], [13.8, 27.5, 2, "55% Br 4p, 24% Ir 5d"], [13.9, 35.0, 2, "52% Br 4p, 43% Ir 5d"], [13.9, 38.4, 2, "61% Ir 5d, 23% Br 4p"], [14.2, 38.8, 1, "63% Ir 5d, 24% Cl 3p"], [14.6, 41.4, 1, "62% Ir 5d, 30% Cl 3p"], [14.8, 31.9, 1, "60% Cl 3p, 29% Ir 5d"], [15.2, 31.6, 1, "61% Cl 3p, 27% Ir 5d"], [24.7, 15.2, 4, "84% Br 4s"], [24.9, 16.1, 2, "97% Cl 3s"], [25.4, 14.6, 2, "68% Cl 3s"], [62.8, 60.8, 6, "99% Ir 5p", "DFT's"], [106.0, 46.8, 2, "99% Ir 5s", "DFT's"]], "BEB_cross_section_Å²": {"10 eV": 0.074, "12 eV": 0.996, "15 eV": 3.98, "20 eV": 9.34, "30 eV": 15.9, "50 eV": 20.7, "70 eV": 21.3, "100 eV": 20.2, "200 eV": 15.6, "500 eV": 8.94, "1000 eV": 5.36}, "its_peak": {"eV": 66, "Å²": 21.3}, "BEB_rate_coefficient_for_Maxwellian_electrons_m³_per_s": {"kT = 2 eV": 6.2e-16, "kT = 3 eV": 5.1e-15, "kT = 5 eV": 3.3e-14, "kT = 10 eV": 1.6e-13}, "agreement": "Its first level, at 9.51 eV, is 1% below ωB97M-V's vertical ionisation energy without its spin–orbit shift. Its peak is 19% above that on Hartree–Fock's levels, and its rate at kT = 3 eV is 50% above theirs."}, "in_ωB97M-V": {"dipole_moment_D": 0.1, "mean_polarisability_Å³": 18.1}, "atoms_in_ωB97X-D3(BJ)_Å": "Ir 0.000 0.000 0.000; Cl 0.307 -2.069 -0.749; Cl 0.751 2.091 0.030; Br -0.204 -0.406 2.272; Br -2.198 0.355 -0.642", "notes_on_the_results": {"doubts": ["The methods disagree on the spin of IrCl2Br2: the quartet is lower in PBE0-D3(BJ) and r²SCAN-D4, by up to 0.22 eV. The relaxed IrCl2Br2 is taken as the doublet in every method.", "In ωB97M-V, IrCl2Br2⁺ at the neutral's structure is a mixture of spins (⟨S²⟩ is 0.60, against 0.00 for a pure singlet), and no energy is corrected for that."]}, "run_times": ["ωB97X-D3(BJ) relaxations of a neutral species, with its vibrations, and its single points in four functionals and with spin–orbit coupling, and its ions at that structure, its Hartree–Fock orbitals and its dipole in small fields, in PySCF (5 atoms): 3,300 s on 8 vCPUs (AMD EPYC).", "ωB97X-D3(BJ) single points of a neutral and its cation, with the neutral's Hartree–Fock orbitals and G0W0 levels, in PySCF (5 atoms): 269 s on 8 vCPUs (Intel Xeon)."]}